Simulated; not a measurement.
{"material": "amorphous Sr₀.₇Hf₀.₃O₁.₃ on monolayer MoS₂", "family": "amorphous insulators on monolayer channels", "design": {"channel": "MoS2", "host": "Sr", "guest": "Hf", "share": 0.3, "nitrogen": 0}, "what": "one cell of amorphous Sr₀.₇Hf₀.₃O₁.₃", "formula": "Hf13Sr30O56", "method": "Quenched from the melt with the learned potential PET-MAD, which also gave the vibrations, and relaxed with its cell in r²SCAN (our DFT code). The gap with vibrations is from one snapshot, so its difference from the gap at rest is noisy. A gap is at Γ. It passes over one filled level for every 20 anions, and up to as many empty ones that are spread over fewer than ten atoms. Our DFT code is version 0.2.0, and VASP is version 6.6.1, in our patched build r10. PET-MAD gives forces in two ways, as the gradient of its energy and by a quicker direct prediction, which needn't agree with it. This cell was quenched with the gradient, and the glasses in the method's own check against measurements with the direct forces. The optical permittivity is from r²SCAN in VASP.", "check_against_measurements": {"summary": "This method failed its check, against 20 barriers for holes by photoemission on MoS₂ and WS₂ of one or more layers. A change of insulator was 1.31 eV off (root mean square), where 0.5 was allowed and predicting no change gives 1.28. The values were 1.0 eV off, and the worst, one each of TiO₂ and ZnO, 2.5 eV. Three changes of channel on silica were 0.95 eV off, against 0.57. Six conduction edges by internal photoemission were from 0.4 eV too low to 1.4 eV too high. These figures are from before hydrogen was tethered to the anions in the melt. The channel's gap, which the barrier for electrons subtracts, is unchecked, as are the density, the permittivity and the bonds.", "properties": {}}, "caveats": ["By our own rule, a cell is partly crystallised if its cations' strongest Bragg peak is over half a perfect crystal's. Glassy ones have 0.15 to 0.4 of it, and some lie between.", "The hybrid's gaps of these glasses can miss those of real films by about 2 eV either way. Silica's is 9.9 eV against a measured 8.9 (Afanas'ev and Stesmans, 2000)."], "quench_ps": 13.8, "partly_crystallised": false, "density_g_cm3": 5.588, "optical_permittivity_zz": 3.356, "gap_ev": {"r2scan": 3.396, "hse06": 4.319, "dielectric_dependent_pbe0": 5.464, "dielectric_dependent_pbe0_with_vibrations": 5.051}, "cations": {"Hf": {"anions_around": 5.462, "median_bond_angstrom": 2.056}, "Sr": {"anions_around": 5.7, "median_bond_angstrom": 2.549}}, "largest_force_left_ev_angstrom": 0.034, "structure_from_learned_potential": {"lattice_angstrom": [[12.083, 0.0, 0.0], [0.0, 12.083, 0.0], [0.0, 0.0, 12.083]], "sites_fractional": [["Sr", 0.7794, 0.9646, 0.5485], ["Sr", 0.2169, 0.3462, 0.6702], ["O", 0.5852, 0.0374, 0.4869], ["Hf", 0.2631, 0.1214, 0.0041], ["Hf", 0.606, 0.9419, 0.3331], ["O", 0.0455, 0.7003, 0.6239], ["Sr", 0.7177, 0.2051, 0.9155], ["Hf", 0.9081, 0.6754, 0.985], ["O", 0.5877, 0.8178, 0.4452], ["O", 0.881, 0.9803, 0.7308], ["Sr", 0.7702, 0.9745, 0.1128], ["O", 0.0752, 0.7, 0.3768], ["Sr", 0.0011, 0.1326, 0.7751], ["Hf", 0.3355, 0.9549, 0.2736], ["O", 0.9643, 0.9031, 0.5043], ["O", 0.8708, 0.5446, 0.6086], ["O", 0.8019, 0.5893, 0.0727], ["Sr", 0.0403, 0.3985, 0.9405], ["O", 0.2159, 0.438, 0.8501], ["O", 0.841, 0.6827, 0.3928], ["Hf", 0.4623, 0.7362, 0.7797], ["Sr", 0.2829, 0.3202, 0.2286], ["Sr", 0.9187, 0.3551, 0.5372], ["O", 0.2718, 0.9984, 0.1097], ["O", 0.5323, 0.3268, 0.5099], ["O", 0.4136, 0.041, 0.6492], ["O", 0.9935, 0.9973, 0.1487], ["O", 0.3736, 0.8105, 0.2053], ["Sr", 0.184, 0.6227, 0.78], ["O", 0.1662, 0.9195, 0.3031], ["Sr", 0.4197, 0.1845, 0.4309], ["O", 0.912, 0.2456, 0.8996], ["Hf", 0.9684, 0.6375, 0.4859], ["O", 0.288, 0.3679, 0.4438], ["Hf", 0.5906, 0.4132, 0.3739], ["Sr", 0.9618, 0.8606, 0.3147], ["Sr", 0.7408, 0.4, 0.1351], ["Sr", 0.058, 0.8928, 0.9927], ["O", 0.7871, 0.6611, 0.8464], ["Sr", 0.67, 0.2117, 0.5718], ["O", 0.8558, 0.8288, 0.0069], ["O", 0.32, 0.7634, 0.8568], ["Sr", 0.6367, 0.5709, 0.9297], ["Sr", 0.7284, 0.868, 0.8381], ["Hf", 0.464, 0.1381, 0.77], ["Sr", 0.487, 0.8952, 0.0394], ["O", 0.6078, 0.3706, 0.9803], ["O", 0.031, 0.4898, 0.4394], ["O", 0.8513, 0.1547, 0.524], ["O", 0.3979, 0.2821, 0.744], ["O", 0.4862, 0.5753, 0.7719], ["O", 0.5568, 0.5509, 0.4698], ["O", 0.9881, 0.5686, 0.8642], ["O", 0.0366, 0.6932, 0.0919], ["O", 0.3593, 0.2532, 0.0411], ["O", 0.9433, 0.3874, 0.1194], ["Sr", 0.7289, 0.681, 0.2291], ["Hf", 0.9861, 0.8688, 0.6711], ["O", 0.583, 0.8302, 0.6806], ["O", 0.6407, 0.0166, 0.9768], ["Sr", 0.4776, 0.6793, 0.3303], ["O", 0.0013, 0.7811, 0.8224], ["O", 0.7506, 0.1885, 0.1349], ["O", 0.4954, 0.3087, 0.2807], ["Sr", 0.4021, 0.3973, 0.9088], ["Sr", 0.0522, 0.0941, 0.5093], ["Sr", 0.9479, 0.1996, 0.0844], ["O", 0.7648, 0.9791, 0.3285], ["O", 0.5594, 0.7616, 0.9091], ["Sr", 0.4339, 0.4729, 0.5995], ["O", 0.6225, 0.8425, 0.2014], ["O", 0.3805, 0.9158, 0.4296], ["O", 0.0207, 0.1551, 0.3229], ["O", 0.2703, 0.1192, 0.3084], ["O", 0.2293, 0.5337, 0.5977], ["O", 0.1899, 0.4964, 0.2555], ["O", 0.3709, 0.8056, 0.6383], ["Hf", 0.4844, 0.9079, 0.5653], ["Sr", 0.6885, 0.6747, 0.5527], ["O", 0.7427, 0.3525, 0.3864], ["O", 0.6105, 0.529, 0.247], ["Sr", 0.8217, 0.1755, 0.3273], ["O", 0.148, 0.0607, 0.9002], ["Sr", 0.5408, 0.1957, 0.1225], ["O", 0.0577, 0.2524, 0.631], ["Sr", 0.2147, 0.7987, 0.4991], ["Hf", 0.9073, 0.6447, 0.7369], ["Sr", 0.2706, 0.9407, 0.7746], ["Hf", 0.1231, 0.0743, 0.2296], ["O", 0.3019, 0.6424, 0.3976], ["O", 0.3901, 0.0614, 0.8985], ["O", 0.1236, 0.9576, 0.6539], ["O", 0.8351, 0.7725, 0.6499], ["Hf", 0.2081, 0.5095, 0.4292], ["O", 0.1489, 0.1923, 0.1108], ["O", 0.6208, 0.1574, 0.7509], ["Sr", 0.2073, 0.6995, 0.2166], ["Sr", 0.9979, 0.5269, 0.2309], ["O", 0.4902, 0.0334, 0.2497]]}, "structure_after_r2scan": {"lattice_angstrom": [[12.179, 0.1, 0.273], [0.1, 11.911, 0.059], [0.273, 0.059, 11.979]], "sites_fractional": [["Sr", 0.7567, 0.0388, 0.5828], ["Sr", 0.249, 0.3403, 0.6517], ["O", 0.5655, 0.0307, 0.4912], ["Hf", 0.2669, 0.1199, 0.0074], ["Hf", 0.6075, 0.9469, 0.3426], ["O", 0.0281, 0.7048, 0.6211], ["Sr", 0.7368, 0.1789, 0.8929], ["Hf", 0.9108, 0.6718, 0.9906], ["O", 0.5771, 0.8144, 0.4463], ["O", 0.8742, 0.9943, 0.7583], ["Sr", 0.7661, 0.9713, 0.1196], ["O", 0.0832, 0.6899, 0.3841], ["Sr", 0.0249, 0.1238, 0.7729], ["Hf", 0.3302, 0.961, 0.2881], ["O", 0.9431, 0.9473, 0.525], ["O", 0.8668, 0.5408, 0.6161], ["O", 0.8192, 0.5842, 0.0979], ["Sr", 0.0586, 0.3904, 0.9337], ["O", 0.2301, 0.4297, 0.832], ["O", 0.8476, 0.6947, 0.4063], ["Hf", 0.4615, 0.7223, 0.7844], ["Sr", 0.2868, 0.3178, 0.2206], ["Sr", 0.9449, 0.3444, 0.5697], ["O", 0.2732, 0.0054, 0.1236], ["O", 0.5309, 0.3599, 0.4872], ["O", 0.4016, 0.0229, 0.663], ["O", 0.9974, 0.9948, 0.1554], ["O", 0.363, 0.8181, 0.2064], ["Sr", 0.1786, 0.6176, 0.777], ["O", 0.1591, 0.9251, 0.3205], ["Sr", 0.4352, 0.1954, 0.4246], ["O", 0.9232, 0.2505, 0.8827], ["Hf", 0.968, 0.6255, 0.4884], ["O", 0.2852, 0.3649, 0.4352], ["Hf", 0.5861, 0.427, 0.3325], ["Sr", 0.9473, 0.8805, 0.3422], ["Sr", 0.7648, 0.384, 0.1016], ["Sr", 0.051, 0.8855, 0.9948], ["O", 0.7832, 0.6492, 0.8688], ["Sr", 0.6373, 0.317, 0.636], ["O", 0.8555, 0.8263, 0.0167], ["O", 0.3142, 0.7469, 0.8594], ["Sr", 0.6303, 0.5727, 0.9797], ["Sr", 0.7202, 0.8573, 0.8474], ["Hf", 0.4763, 0.1119, 0.7719], ["Sr", 0.4825, 0.8955, 0.0467], ["O", 0.6179, 0.3515, 0.9546], ["O", 0.026, 0.4753, 0.4344], ["O", 0.7926, 0.2305, 0.5408], ["O", 0.4287, 0.2627, 0.7351], ["O", 0.4911, 0.5632, 0.7519], ["O", 0.5881, 0.574, 0.4255], ["O", 0.9891, 0.5595, 0.8629], ["O", 0.0447, 0.689, 0.0828], ["O", 0.3644, 0.2508, 0.0302], ["O", 0.9594, 0.3704, 0.1109], ["Sr", 0.7255, 0.6607, 0.2569], ["Hf", 0.9647, 0.8766, 0.6753], ["O", 0.5708, 0.8301, 0.692], ["O", 0.6352, 0.0162, 0.9783], ["Sr", 0.4774, 0.694, 0.3036], ["O", 0.9878, 0.7751, 0.8283], ["O", 0.7638, 0.1796, 0.121], ["O", 0.4943, 0.3066, 0.2628], ["Sr", 0.4164, 0.3944, 0.8887], ["Sr", 0.1184, 0.0731, 0.5006], ["Sr", 0.9571, 0.1829, 0.0652], ["O", 0.7603, 0.9966, 0.3352], ["O", 0.5481, 0.7472, 0.9204], ["Sr", 0.4252, 0.5391, 0.5526], ["O", 0.6272, 0.8371, 0.2126], ["O", 0.3594, 0.9106, 0.4447], ["O", 0.0138, 0.1435, 0.3418], ["O", 0.2615, 0.1226, 0.3248], ["O", 0.2132, 0.5386, 0.5862], ["O", 0.1887, 0.4973, 0.2456], ["O", 0.3758, 0.7673, 0.6337], ["Hf", 0.475, 0.8961, 0.5664], ["Sr", 0.6912, 0.6882, 0.556], ["O", 0.74, 0.3884, 0.3049], ["O", 0.5791, 0.5384, 0.1947], ["Sr", 0.8185, 0.1994, 0.3349], ["O", 0.1503, 0.0589, 0.9105], ["Sr", 0.5497, 0.1953, 0.1026], ["O", 0.0957, 0.2303, 0.6227], ["Sr", 0.2138, 0.774, 0.5112], ["Hf", 0.8996, 0.642, 0.7464], ["Sr", 0.2646, 0.9278, 0.785], ["Hf", 0.1183, 0.0751, 0.235], ["O", 0.3157, 0.6254, 0.3946], ["O", 0.3917, 0.0432, 0.9046], ["O", 0.119, 0.9391, 0.6643], ["O", 0.8212, 0.7777, 0.6733], ["Hf", 0.2014, 0.5042, 0.4163], ["O", 0.1509, 0.196, 0.1152], ["O", 0.632, 0.1294, 0.7312], ["Sr", 0.2001, 0.7039, 0.2127], ["Sr", 0.9928, 0.5138, 0.2246], ["O", 0.4872, 0.0325, 0.2599]]}, "run_times": ["r²SCAN and HSE06 on the channel in our DFT code, 2 runs (3 to 12 atoms): 8 to 30 s each on 16 vCPUs (AMD EPYC, Intel Xeon).", "melt and quench of the film with PET-MAD, 16 runs (120 atoms): 1,386 to 1,909 s each on 4 vCPUs (AMD EPYC).", "relaxation of the sheet on the film with PET-MAD and D3, 16 runs (156 atoms): 379 to 689 s each on 4 vCPUs (AMD EPYC).", "r²SCAN+rVV10 relaxation of the stack in our DFT code, 16 runs (156 atoms): 99 to 565 s each on 16 vCPUs (AMD EPYC, Intel Xeon).", "melt, quench and vibrations of the glass with PET-MAD, on its energy's gradient, 6 runs (99 atoms): 1,680 to 2,573 s each on 4 vCPUs (Intel Xeon).", "r²SCAN relaxation of the glass in our DFT code, 6 runs (99 atoms): 107 to 550 s each on 16 vCPUs (AMD EPYC).", "levels of the glass in our DFT code, once with HSE06 and twice with dielectric-dependent PBE0, 6 runs (99 atoms): 433 to 685 s each on 16 vCPUs (AMD EPYC, Intel Xeon)."]}